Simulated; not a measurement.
{"formula": "Sr3CuNb2O9", "space_group": "C2/m", "property": "magnetic ground state among collinear orders", "method": {"name": "r²SCAN+U (U = 3 eV on Cu)", "program": "dft", "known_error": "It can choose the wrong order, or give one to a crystal that really has none, and on three antiferromagnets of divalent Cu in our tests, r²SCAN with a U made the strongest coupling 1.3 to 1.9 times the measured one. Its competing phases and elements may have used one too. Put on one zero, their energies agreed within 0.13 meV per atom in nine of ten, but about one magnetic run in fifty ended in another state."}, "notes": ["The moments are spins alone, and a site's is that within a sphere whose radius is about 0.4 of its atom's shortest bond.", "A label such as O4 counts that element's sites, in the structure's order.", "In our tests on ten oxides and oxychlorides of divalent Cu, the gap in r²SCAN with a U missed measured ones by 0.4 eV on average, and was from 1.0 too narrow to 0.4 too wide."], "caution": "Some of these results are doubtful; see the notes after them.", "values": {"magnetic_order": "antiferromagnetic", "kind_of_order_is_decided_in_this_method": true, "net_moment_μB_per_formula_unit": 0.0, "site_moments_μB": {"Cu": [0.74, -0.74], "O4": [0.06, -0.06]}, "list_of_orders": [{"order": "the ground state's order (spins opposed in all of the Cu–Cu pairs at 5.56 Å, half at 5.73 Å and none at 6.98 Å)", "energy_meV_per_magnetic_atom": -1.9}, {"order": "spins opposed in all of the Cu–Cu pairs at 5.56 Å, half at 5.73 Å and all at 6.98 Å", "energy_meV_per_magnetic_atom": -1.9}, {"order": "spins opposed in none of the Cu–Cu pairs at 5.56 Å, none at 5.73 Å and all at 6.98 Å", "energy_meV_per_magnetic_atom": -1.1}, {"order": "spins opposed in none of the Cu–Cu pairs at 5.56 Å, all at 5.73 Å and none at 6.98 Å", "energy_meV_per_magnetic_atom": -0.8}, {"order": "parallel spins", "energy_meV_per_magnetic_atom": 0}]}, "structure": {"cell": {"a": 10.012, "b": 5.56, "c": 6.984, "beta": 93.34}, "sites": [["Sr", "2a", 0, 0, 0], ["Sr", "4i", 0.332, 0, 0.6707], ["Cu", "2c", 0, 0, 0.5], ["Nb", "4i", 0.3419, 0, 0.1803], ["O", "2b", 0, 0.5, 0], ["O", "4e", 0.25, 0.25, 0], ["O", "4i", 0.1974, 0, 0.3429], ["O", "8j", 0.0645, 0.247, 0.6826]], "relaxed_in": "r²SCAN+U (U = 3 eV on Cu)", "starting_structure": "a calculated one from the Materials Project"}, "ground_state": {"method": "r²SCAN+U", "program": "dft", "energy_above_hull_meV_per_atom": 8}, "notes_on_the_results": {"notes": ["By their coarse meshes of k-points, the list's energies can be several meV off.", "Spins are opposed in all of the Cu–Cu pairs at 5.56 Å and in half at 5.73 Å. The spins form alternating (110) layers, 4.9 Å apart.", "This is the lowest state found from seven collinear starts. The list's distances and energies, per Cu, are from rougher runs with fewer k-points, on the structure relaxed from parallel spins. With the full k-points, and relaxed only where that promised a gain, this state lies 1.9 meV per Cu below parallel spins. Relaxing this order promised next to no gain, so its structure is the one to which the parallel start relaxed. The list leaves out further states, from +0.3 up.", "The electrons with a U may settle in several states, and this is the lowest that a search found in this cell."]}}